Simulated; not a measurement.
{"formula": "Cd2SeS", "space_group": "P-4m2", "property": "lattice thermal conductivity", "of": {"temperature_K": 300}, "method": {"name": "the phonons' Boltzmann equation with three-phonon, four-phonon and isotope scattering, and wave-like tunnelling between branches, on forces from r²SCAN+rVV10", "program": "The DFT code, phono3py 4.13 and FourPhonon 1.3, with our own scripts for the force constants", "known_error": "In our test of r²SCAN near 300 K on 44 crystals that are bonded in three dimensions, it lay typically 13% above single crystals' measured values and 50% above polycrystals', and one in ten was off by a factor of 2."}, "notes": ["Se and S are ordered here on sites with like surroundings, over which a real sample may mix them at random. The conductivity is the ordered model's. Scattering by disorder is left out, so the disordered alloy's may be several times lower, above all where it mixes unlike masses.", "The conductivity is a mean over directions, for the perfect lattice as it is at 0 K, whether or not that survives to this temperature.", "The force constants were fitted to the forces in 128 randomly displaced supercells, with Born charges found by perturbation theory with r²SCAN.", "The strongest bonds set the cubic forces' share, which says little of a loosely held atom.", "The carriers' medians are weighted by the heat that each mode carries, and that of the free path needn't be the product of the other two. These medians follow whichever modes still carry the heat, so more scattering can raise them.", "Branches are counted from the lowest at each wavevector.", "The phonons' mesh has 3,757 wavevectors, and a listed mode's share of the heat is that of all its equivalent wavevectors together. The modes nearest Γ also stand for the longer waves that the mesh misses, so their shares, and those of the lowest frequencies, depend on the mesh. The four-phonon rates are sampled at random, so the lifetime and share of a mode that is scattered mostly that way can be far off.", "Tunnelling between branches is in the conductivity, and is left out of the shares of the heat and of the medians.", "The grains' walls are taken to scatter every phonon. The values by axis within one grain have the bulk crystal's tunnelling.", "Wavevectors q are in the reciprocal axes of the conventional cell.", "The remaining notes are on the crystal's structure and ground state.", "The gap in r²SCAN+rVV10 is typically 20 to 30% too narrow, by our tests."], "caution": "Some of these results are doubtful; see the notes after them.", "structure": {"cell": {"a": 4.226, "c": 5.973}, "sites": [["Cd", "2g", 0, 0.5, 0.2621], ["Se", "1a", 0, 0, 0], ["S", "1c", 0.5, 0.5, 0.5]], "relaxed_in": "r²SCAN+rVV10", "starting_structure": "a calculated one from the Open Quantum Materials Database"}, "values": {"conductivity_W_per_m_K": 6.8, "conductivity_by_axis_W_per_m_K": {"a": 6.9, "b": 6.9, "c": 6.7}, "isotopically_pure_conductivity_W_per_m_K": 7.0, "conductivity_in_100_nm_grains_W_per_m_K": 3.2, "conductivity_by_axis_within_one_100_nm_grain_W_per_m_K": {"a": 3.4, "b": 3.4, "c": 2.9}, "frequency_below_which_heat_is_carried_in_100_nm_grains_cm-1": {"50%": 38, "90%": 101}, "percent_of_heat_by_the_lowest_three_branches_in_100_nm_grains": 71, "lattice_thermal_diffusivity_mm2_per_s": 4.7, "isochoric_heat_capacity_MJ_per_m3_K": 1.47, "heat_carriers": {"median_free_path_nm": 140, "median_speed_km_per_s": 1.9, "median_lifetime_ps": 75, "percent_of_heat_capacity_that_carries_half_the_heat": 0.86}, "frequency_below_which_heat_is_carried_cm-1": {"50%": 27, "90%": 61}, "percent_of_heat_by_frequency_cm-1": {"0 to 20": 26, "20 to 40": 49, "40 to 60": 15, "60 to 80": 4, "80 to 100": 2, "100 to 120": 3, "over 120": 2}, "percent_of_heat_by_branch": {"1": 24, "2": 34, "3": 27, "4": 4, "5": 9, "6": 1, "7 to 12": 1}, "modes_that_carry_the_most_heat": [{"branch": 3, "at": "q = (1/17, 0, 1/13)", "equivalent_wavevectors": 8, "frequency_cm-1": 27, "speed_km_per_s": 4.1, "lifetime_ps": 160, "percent_of_heat": 5.3}, {"branch": 3, "at": "q = (1/17, 0, 0)", "equivalent_wavevectors": 4, "frequency_cm-1": 18, "speed_km_per_s": 3.9, "lifetime_ps": 290, "percent_of_heat": 5.2}, {"branch": 3, "at": "q = (1/17, 1/17, 0)", "equivalent_wavevectors": 4, "frequency_cm-1": 24, "speed_km_per_s": 3.6, "lifetime_ps": 190, "percent_of_heat": 2.5}, {"branch": 2, "at": "q = (1/17, 0, 0)", "equivalent_wavevectors": 4, "frequency_cm-1": 11, "speed_km_per_s": 2.2, "lifetime_ps": 410, "percent_of_heat": 2.4}, {"branch": 3, "at": "q = (1/17, 1/17, 1/13)", "equivalent_wavevectors": 8, "frequency_cm-1": 30, "speed_km_per_s": 3.6, "lifetime_ps": 94, "percent_of_heat": 2.2}, {"branch": 2, "at": "q = (2/17, 1/17, 1/13)", "equivalent_wavevectors": 16, "frequency_cm-1": 20, "speed_km_per_s": 2.3, "lifetime_ps": 120, "percent_of_heat": 1.9}, {"branch": 2, "at": "q = (2/17, 1/17, 2/13)", "equivalent_wavevectors": 16, "frequency_cm-1": 26, "speed_km_per_s": 2.3, "lifetime_ps": 120, "percent_of_heat": 1.8}, {"branch": 2, "at": "q = (1/17, 0, 1/13)", "equivalent_wavevectors": 8, "frequency_cm-1": 10, "speed_km_per_s": 1.7, "lifetime_ps": 310, "percent_of_heat": 1.8}], "heat_capacity_weighted_anharmonic_linewidth_percent_of_frequency": 2.1, "cubic_forces_at_classical_thermal_displacements_percent_of_harmonic": 24, "four_phonon_percent_of_heat_carrying_phonons_scattering": 41, "tunnelling_percent_of_conductivity": 1}, "ground_state": {"method": "r²SCAN+rVV10", "program": "dft", "energy_above_hull_meV_per_atom": 7, "magnetic_order": "none"}, "notes_on_the_results": {"notes": ["The conductivity would be 102% higher without four-phonon scattering, and 2% lower in the relaxation-time approximation. The rise without four-phonon scattering is more than those collisions' share suggests, partly since it rests on modes with little other scattering, which are sampled coarsely.", "Our own correction for the longest sound waves, which phono3py's mesh samples poorly, gives 11% of the conductivity.", "By the fitted force constants, the lowest optical mode at Γ is 45 cm⁻¹, moving the atoms mostly perpendicular to c, with 81% of its kinetic energy on Cd and 12% on Se; and the lowest mode of the waves that double the cell, at R, is 32 cm⁻¹, moving the atoms mostly perpendicular to c, with 64% of its kinetic energy on Cd and 36% on Se. Under 40 cm⁻¹ the fit can be off by tens of cm⁻¹, and can hide a weak instability.", "A separate calculation of its harmonic spectrum, by frozen waves, found no imaginary mode at its own wavevectors."]}, "run_times": {"this_property": ["Drawing of randomly displaced supercells: 1 s on 4 vCPUs (AMD EPYC).", "r²SCAN+rVV10 single point, 40 runs: from 11 s (32 atoms, 2×2×2 k-mesh) to 35 s (32 atoms, 3×3×3 k-mesh) on 16 vCPUs (AMD EPYC), summing to 11 min.", "r²SCAN+rVV10 single point, 92 runs: from 12 s (16 atoms, 2×2×2 k-mesh) to 36 s (24 atoms, 12 k-points) on 4 vCPUs (AMD EPYC), summing to 41 min.", "r²SCAN DFPT permittivity and Born charges with their ground state (4 atoms, 216 k-points, 1,000-point k-mesh for the density and further k-points of its own for the field's response): 80 s on 4 vCPUs (AMD EPYC).", "phono3py and FourPhonon, phonon Boltzmann transport with three-phonon scattering and randomly sampled four-phonon processes, after a fit of force constants to given forces (4 atoms, 3,757 three-phonon q-points): 2.3 min on 16 vCPUs (AMD EPYC).", "Together these used 6.2 vCPU-hours."]}}